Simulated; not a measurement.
{"formula": "Pt12ZnSn3", "space_group": "P4/mmm", "property": "orbital make-up of the electronic states", "method": {"name": "r²SCAN, with Löwdin's projections of the states", "program": "our DFT code", "known_error": "In our tests on 61 crystals, our DFT code and VASP agreed within 0.05 eV on a centre and 1 point on a share nine times in ten, but another choice of orbitals often changes a share by 10 to 60% of itself, and typically moves a centre by 0.1 eV, or by 0.3 for an early metal's d and 0.7 for a metal's p."}, "notes": ["Our DFT code projects the states on free atoms' orbitals, made orthogonal by Löwdin's method, and our own script averages over energy, so counts and shares are approximate.", "A shell's centre is the mean energy of the middle 80% of its filled states, over all its element's atoms, and its marks are the means around their 10% and 90% points. Its count includes its share of the bonds, so a formally empty shell has one too.", "In our tests against measurement (in arXiv:1505.05245 and arXiv:2007.11150), r²SCAN put the d states of Zn and Cd 1.6 to 3.2 eV too high.", "Energies are from the Fermi level, and states are counted down to −12 eV, or −17 for Zn 3d, Sn 5s and Sn 5p. A shell may have gaps between its marks, so its centre is a mean and needn't be a level. Weight in a distant band can pull a mark far out, and the centre too.", "Densities of states are of both spins, and are converged to about 5%, except beside narrow peaks and in dips. Those at the Fermi level are averaged over about 0.1 eV, so beside a steep edge they take in its tail.", "The rest of the states lies in shells that aren't named, such as most elements' outer s, or in no orbital, as between the atoms. Most metals' empty p shells aren't projected on, so their neighbours' counts and shares take in part of that weight.", "These states are calculated without spin–orbit coupling, which would split Pt 5d and Sn 5p."], "values": {"filled_shells": {"Pt 5d": {"electrons_per_atom": 9.0, "centre_eV": -3.33, "lower_mark_eV": -5.8, "upper_mark_eV": -1.1}, "Zn 3d": {"electrons_per_atom": 10.0, "centre_eV": -6.94, "lower_mark_eV": -7.3, "upper_mark_eV": -5.6}, "Sn 5s": {"electrons_per_atom": 1.5, "centre_eV": -7.97, "lower_mark_eV": -10.6, "upper_mark_eV": -0.9}, "Sn 5p": {"electrons_per_atom": 2.5, "centre_eV": -5.27, "lower_mark_eV": -7.7, "upper_mark_eV": -2.0}}, "states_at_the_fermi_level_per_eV_per_atom": 0.47, "mean_states_per_eV_per_atom_in_ranges_from_the_fermi_level": {"−1.5 to 0 eV": 0.85, "−0.3 to 0 eV": 0.65, "0 to 0.3 eV": 0.35, "0 to 1.5 eV": 0.33}, "shares_at_the_fermi_level_percent": {"Pt 5d": 94, "Sn 5p": 1, "Sn 5s": 1, "the rest": 4}, "states_at_the_fermi_level_per_eV_per_atom_of_its_element": {"Pt 5d": 0.59, "Zn 3d": 0.004, "Sn 5s": 0.017, "Sn 5p": 0.028}}, "structure": {"cell": {"a": 3.992, "c": 15.975}, "sites": [["Pt", "1a", 0, 0, 0], ["Pt", "1b", 0, 0, 0.5], ["Pt", "2g", 0, 0, 0.2474], ["Pt", "4i", 0, 0.5, 0.1181], ["Pt", "4i", 0, 0.5, 0.3729], ["Zn", "1c", 0.5, 0.5, 0], ["Sn", "1d", 0.5, 0.5, 0.5], ["Sn", "2h", 0.5, 0.5, 0.2418]], "relaxed_in": "r²SCAN", "starting_structure": "a calculated one from the Alexandria database"}, "ground_state": {"method": "r²SCAN", "program": "our DFT code", "energy_above_hull_meV_per_atom": 0, "magnetic_order": "none"}, "notes_on_the_results": {"notes": ["Within 1.5 eV of the Fermi level the density of states, per eV and atom and averaged over about 0.1 eV, is highest (1.37) at the lower end of that range. Within 1.5 eV of the Fermi level it is lowest (0.11) at +0.55 eV.", "The remaining notes are on the crystal's structure and ground state.", "Spin–orbit coupling takes the ground state's density of states at the Fermi level from 0.47 to 0.37 per eV per atom."]}, "run_times": {"this_property": ["Our DFT code, r²SCAN single point with density of states (16 atoms, 243 k-points, 1,445-point k-mesh for the density of states): 32 s on 16 vCPUs (AMD EPYC)."]}}